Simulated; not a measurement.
{"formula": "K2Hg3Sn2S8", "space_group": "Aea2", "property": "relaxed structure and ground state", "method": {"name": "vdW-DF2", "program": "VASP 6.6.1", "in_general": "The crystal is relaxed with density functional theory in VASP, a plane-wave PAW code, using vdW-DF2, a nonlocal van der Waals functional, with spin. DFT starts from a learned potential's guess (PET-MAD or PET-OMat) where that lies near the starting structure, and from the starting structure too where the guess goes far. A few collinear magnetic orders are tried wherever a moment survives, and the relaxation keeps the starting symmetry unless such an order lowers it. All this is at 0 K, for perfectly ordered crystals, without zero-point energy, spin–orbit coupling or a Hubbard U. VASP gives the energies, forces and stresses, and our own optimiser moves the atoms and the cell, with the stress corrected for the finite cutoff."}, "values": {"volume_Å3_per_atom": 30.58, "density_g_per_cm3": 4.25, "formation_energy_eV_per_atom": -0.533, "band_gap_eV": 0.93, "least_direct_gap_eV": 1.33, "magnetic_order": "none"}, "structure": {"cell": {"a": 20.258, "b": 10.206, "c": 8.874}, "sites": [["K", "8b", 0.1169, 0.2116, 0], ["Hg", "4a", 0, 0, 0.3514], ["Hg", "8b", 0.2445, 0.464, 0.1925], ["Sn", "8b", 0.1327, 0.2193, 0.5067], ["S", "8b", 0.0302, 0.2324, 0.3473], ["S", "8b", 0.1229, 0.0176, 0.6642], ["S", "8b", 0.1324, 0.4225, 0.6614], ["S", "8b", 0.2332, 0.2158, 0.3598]], "relaxed_in": "vdW-DF2", "starting_structure": "a measured one from the Crystallography Open Database", "before_relaxation": {"space_group": "Aea2", "cell": {"a": 19.563, "b": 9.853, "c": 8.467}, "sites": [["K", "8b", 0.1163, 0.2066, 0], ["Hg", "4a", 0, 0, 0.3543], ["Hg", "8b", 0.2452, 0.4607, 0.1953], ["Sn", "8b", 0.1332, 0.215, 0.5071], ["S", "8b", 0.0308, 0.2302, 0.3483], ["S", "8b", 0.125, 0.0108, 0.6609], ["S", "8b", 0.1328, 0.4167, 0.665], ["S", "8b", 0.233, 0.2126, 0.3537]]}}, "measured": ["Measured at an unlisted temperature: a = 19.563 Å, b = 9.853 Å and c = 8.467 Å (Liao et al., Journal of the American Chemical Society, 2003; COD 4114010). The relaxed volume is 12.4% larger. In the measured cell, the relaxed fractional coordinates put every atom within 0.09 Å of its measured place."], "notes_on_the_results": {"notes": ["Relaxed K₂Hg₃Sn₂S₈: space group Aea2, 30 atoms in the primitive cell, 30.58 Å³ per atom, 4.25 g/cm³", "Neighbours: K has 8 S at 3.28 to 3.97 Å [KS₈ triangular dodecahedron]. Hg1 has 4 S (2 at 2.45 and 2 at 3.26 Å, the nearest two 178° apart) [HgS₄, with angles of 88, 91, 118 and 178°; 2 more S at 3.73 Å]. Hg2 has 4 S (2 at 2.54 to 2.55 and 2 at 2.95 to 3.00 Å, the nearest two 168° apart) [HgS₄, with angles of 89 to 168°]. Sn has 4 S at 2.42 to 2.52 Å [SnS₄ tetrahedron, angles 105 to 113°]. S1 and S2 have 1 Hg at 2.45 to 2.54 Å, 1 Sn at 2.50 to 2.52 Å (Hg–S–Sn 98 to 99°) and 2 K at 3.32 to 3.58 Å. S3 has 1 Sn at 2.49 Å, 2 Hg at 2.55 and 3.26 Å and 2 K at 3.29 and 3.71 Å. S4 has 1 Sn at 2.42 Å, 2 Hg at 2.95 and 3.00 Å and 2 K at 3.28 and 3.97 Å. The shortest Hg–Sn distance is 3.76 Å.", "Formation energy: −0.533 eV per atom, from bcc K (space group Im-3m), fcc Hg (space group Fm-3m, not its usual form), grey Sn (space group Fd-3m) and orthorhombic S₈ (space group Fddd).", "Magnetism: no moments survive from a start with parallel spins.", "Band gap (vdW-DF2): 0.93 eV, indirect, from the zone-boundary point k = (0, 1, 0) to Γ. The least direct gap is 1.33 eV, at Γ. Here k is in the reciprocal axes of the conventional cell."]}, "run_times": {"this_calculation": ["VASP, vdW-DF2 single point (30 atoms, 9 k-points, spin-polarised, light settings): 3.8 min on 32 vCPUs (AMD EPYC).", "The learned potential PET-OMat, finite-difference Hessian to precondition DFT's relaxation, 2 runs (30 atoms): 11 s each on 4 vCPUs (AMD EPYC).", "VASP, vdW-DF2 relaxation, 2 runs (30 atoms): 13 min (9 k-points, 5 steps) and 25 min (30 k-points, 3 steps) on 32 vCPUs (AMD EPYC).", "VASP, vdW-DF2 single point with band energies (30 atoms, 30 k-points, bands at 43 k-points): 24 min on 32 vCPUs (AMD EPYC).", "Together these used 35 vCPU-hours."]}}